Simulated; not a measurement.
{"formula": "K2CaHgCl6", "space_group": "R3", "property": "band gap", "method": {"name": "HSE06, without phonons or spin–orbit coupling, but for the values that name the coupling", "program": "dft"}, "notes": ["The change that spin–orbit coupling makes to the gap is from HSE06 made self-consistent with it.", "Coordinates of k are in the reciprocal axes of the conventional cell."], "structure": {"cell": {"a": 7.408, "c": 17.776}, "sites": [["K", "3a", 0, 0, 0], ["K", "3a", 0, 0, 0.4955], ["Ca", "3a", 0, 0, 0.7291], ["Hg", "3a", 0, 0, 0.2299], ["Cl", "9b", 0.0817, 0.3391, 0.3056], ["Cl", "9b", 0.0847, 0.7398, 0.8066]], "relaxed_in": "r²SCAN+rVV10", "starting_structure": "a calculated one from the Alexandria database"}, "values": {"band_gap_eV": 4.2, "gap_type": "indirect", "valence_top_at": "zone-boundary point k = (0.5, 0, 0.5)", "conduction_bottom_at": "Γ", "least_direct_gap_eV": 4.42, "least_direct_gap_at": "Γ", "band_gap_with_spin_orbit_eV": 4.17, "least_direct_gap_with_spin_orbit_eV": 4.39}, "ground_state": {"method": "r²SCAN+rVV10", "program": "dft", "energy_above_hull_meV_per_atom": 44, "band_gap_eV": 3.37, "band_gap_with_spin_orbit_eV": 3.34, "magnetic_order": "none"}, "notes_on_the_results": {"on_the_method": {"known_error": "In our tests on ten ionic halides to which it gave 4 to 6 eV, HSE06 was 1.1 to 2.6 eV narrower than the measured band gap."}}, "run_times": {"this_property": ["HSE06 single point with band energies, 2 runs (10 atoms): 18 s (16 k-points, bands at 1 k-point) and 31 s (3×3×3 k-mesh, bands at 3 k-points) on 16 vCPUs (Intel Xeon).", "HSE06+SOC single point with band energies (10 atoms, 16 k-points, bands at 1 k-point): 1.8 min on 16 vCPUs (Intel Xeon).", "Together these used 42 vCPU-minutes."]}}